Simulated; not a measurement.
{"formula": "C16H23NO8", "space_group": "P1", "property": "band gap", "method": {"name": "HSE06, without phonons or spin–orbit coupling, but for the values that name the coupling", "program": "dft", "known_error": ""}, "notes": ["Coordinates of k are in the reciprocal axes of the conventional cell."], "caution": "The crystal's structure or ground state is in some doubt; see the notes after the results.", "values": {"band_gap_eV": 3.93, "gap_type": "indirect, but nearly direct", "valence_top_at": "zone-boundary point k = (0, 0, 0.5)", "conduction_bottom_at": "zone-boundary point k = (0.5, 0.5, 0.5)", "least_direct_gap_eV": 3.94, "least_direct_gap_at": "zone-boundary point k = (0.5, 0, 0.5)", "band_gap_with_spin_orbit_eV": 3.93}, "structure": {"cell": {"a": 5.34, "b": 8.206, "c": 9.624, "alpha": 80.87, "beta": 85.3, "gamma": 76.67}, "sites": [["C", "1a", 0, 0, 0], ["C", "1a", 0.0121, 0.1674, 0.0446], ["C", "1a", 0.0439, 0.4298, 0.4235], ["C", "1a", 0.1812, 0.0886, 0.7601], ["C", "1a", 0.195, 0.2581, 0.8019], ["C", "1a", 0.2268, 0.24, 0.9601], ["C", "1a", 0.3854, 0.7144, 0.6486], ["C", "1a", 0.468, 0.7443, 0.3328], ["C", "1a", 0.4738, 0.8711, 0.4268], ["C", "1a", 0.4957, 0.6329, 0.7866], ["C", "1a", 0.6391, 0.724, 0.2252], ["C", "1a", 0.6586, 0.9848, 0.3687], ["C", "1a", 0.7315, 0.0667, 0.4844], ["C", "1a", 0.837, 0.3356, 0.4712], ["C", "1a", 0.8522, 0.8173, 0.192], ["C", "1a", 0.9636, 0.0183, 0.8432], ["H", "1a", 0.0352, 0.7287, 0.1734], ["H", "1a", 0.0411, 0.1498, 0.1577], ["H", "1a", 0.0182, 0.3524, 0.7731], ["H", "1a", 0.098, 0.4253, 0.3121], ["H", "1a", 0.1556, 0.0999, 0.647], ["H", "1a", 0.1794, 0.9059, 0.0262], ["H", "1a", 0.216, 0.3693, 0.4823], ["H", "1a", 0.2299, 0.3617, 0.9913], ["H", "1a", 0.2788, 0.9474, 0.4405], ["H", "1a", 0.3272, 0.667, 0.3581], ["H", "1a", 0.3655, -0.0015, 0.7813], ["H", "1a", 0.3538, 0.3051, 0.7427], ["H", "1a", 0.3419, 0.6355, 0.8684], ["H", "1a", 0.4127, 0.1551, 0.9866], ["H", "1a", 0.5634, 0.0815, 0.2855], ["H", "1a", 0.5599, 0.1342, 0.5376], ["H", "1a", 0.6449, 0.6921, 0.8126], ["H", "1a", 0.5849, 0.5008, 0.778], ["H", "1a", 0.7782, 0.1059, 0.8195], ["H", "1a", 0.8442, 0.9703, 0.56], ["H", "1a", 0.8256, 0.2555, 0.0261], ["H", "1a", 0.9547, 0.896, 0.8147], ["H", "1a", 0.9819, 0.559, 0.4463], ["O", "1a", 0.1696, 0.7222, 0.6145], ["O", "1a", 0.4555, 0.5258, 0.1494], ["O", "1a", 0.5604, 0.782, 0.5625], ["O", "1a", 0.6462, 0.3856, 0.543], ["O", "1a", 0.7874, 0.9351, 0.0726], ["O", "1a", 0.8198, 0.5679, 0.0509], ["O", "1a", 0.8906, 0.8889, 0.3107], ["O", "1a", 0.8914, 0.1828, 0.4263], ["N", "1a", 0.6367, 0.597, 0.1357]], "relaxed_in": "r²SCAN+rVV10", "starting_structure": "a measured one from the Crystallography Open Database"}, "ground_state": {"method": "r²SCAN+rVV10", "program": "dft", "energy_above_hull_meV_per_atom": 260, "band_gap_eV": 2.71, "magnetic_order": "none"}, "notes_on_the_results": {"notes": ["Spin–orbit coupling doesn't change the gap in r²SCAN on this structure, and so is taken not to change HSE06's.", "The remaining notes are on the crystal's structure and ground state.", "The crystal's relaxation moved far from the starting structure.", "Its volume ends 6% smaller than in the measured structure from which it began. The calculation leaves out thermal and zero-point expansion."]}, "run_times": {"this_property": ["HSE06 single point with band energies (48 atoms, 30 k-points, bands at 8 k-points): 31 s on 32 vCPUs (AMD EPYC).", "r²SCAN single point, 2 runs (48 atoms): 11 s (24 k-points) and 19 s (96 k-points) on 16 vCPUs (AMD EPYC).", "r²SCAN single point with band energies, 2 runs (48 atoms, 24 k-points): 21 s (bands at 78 k-points) and 31 s (bands at 114 k-points) on 16 vCPUs (AMD EPYC).", "r²SCAN+SOC single point with band energies (48 atoms, 24 k-points, with a search for the band edges over many further k-points): 1.9 min on 16 vCPUs (AMD EPYC).", "Together these used 69 vCPU-minutes.", "Of these, the runs added for a study of the band edges with spin–orbit coupling (methods run: r²SCAN, r²SCAN+SOC) used 52 vCPU-minutes.", "A calculation may also rest on runs that weren't added for it."]}}